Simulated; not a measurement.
{"formula": "YVSeS3", "space_group": "P-1", "property": "Bader charges", "method": {"name": "r²SCAN+rVV10, with Bader's analysis of the density", "program": "our DFT code", "known_error": "In our tests on over 100 crystals, our DFT code's and VASP's mean charges of an element differed by 0.01 e in the median, and by about 0.3 e at most, in perchlorates, where our DFT code's match a calculation with all the electrons."}, "notes": ["A Bader charge is not an oxidation state: in a salt it's usually smaller, and in an alloy it also counts how the atoms share the space.", "Our own script averages the atoms' charges, and gives any maximum of the density on a bond between two like atoms of a non-metal or metalloid to those atoms.", "The remaining notes are on the crystal's structure and ground state.", "The gap in r²SCAN+rVV10 is typically 20 to 30% too narrow, by our tests."], "values": {"mean_charges_e": {"Y": 2.01, "V": 1.55, "Se": -0.69, "S": -0.95}, "mean_basin_volumes_Å3": {"Y": 14.7, "V": 9.8, "Se": 36.5, "S": 29.9}}, "structure": {"cell": {"a": 6.538, "b": 6.71, "c": 6.998, "alpha": 86.5, "beta": 91.49, "gamma": 80.67}, "sites": [["Y", "2i", 0.2044, 0.2006, 0.0601], ["V", "2i", 0.2901, 0.7622, 0.8039], ["Se", "2i", 0.4466, 0.2572, 0.3941], ["S", "2i", 0.0664, 0.0321, 0.7396], ["S", "2i", 0.1043, 0.5243, 0.7812], ["S", "2i", 0.4058, 0.7822, 0.0906]], "relaxed_in": "r²SCAN+rVV10", "starting_structure": "a calculated one from the Open Quantum Materials Database"}, "ground_state": {"method": "r²SCAN+rVV10", "program": "our DFT code", "energy_above_hull_meV_per_atom": 132, "magnetic_order": "none"}, "run_times": {"this_property": ["Our DFT code, r²SCAN+rVV10 single point with Bader charges (12 atoms, 144 k-points): 21 s on 16 vCPUs (AMD EPYC)."]}}